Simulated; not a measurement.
{"formula": "La4IrSb", "space_group": "P2_1/m", "property": "Bader charges", "method": {"name": "r²SCAN, with Bader's analysis of the density", "program": "our DFT code", "known_error": "In our tests on over 100 crystals, our DFT code's and VASP's mean charges of an element differed by 0.01 e in the median, and by about 0.3 e at most, in perchlorates, where our DFT code's match a calculation with all the electrons."}, "notes": ["Sites are numbered by element in the order of the structure's list, and are given only where an element's atoms differ by 0.05 e or more.", "A Bader charge is not an oxidation state: in a salt it's usually smaller, and in an alloy it also counts how the atoms share the space.", "Our own script averages the atoms' charges, and gives any maximum of the density on a bond between two like atoms of a non-metal or metalloid to those atoms.", "Electrons between the atoms, as in an electride, count as an atom's unless the density has a maximum there.", "The values leave out spin–orbit coupling."], "caution": "The crystal's structure or ground state is in some doubt; see the notes after the results.", "structure": {"cell": {"a": 6.682, "b": 7.095, "c": 8.312, "beta": 93.38}, "sites": [["La", "2e", 0.0879, 0.25, 0.0738], ["La", "2e", 0.8512, 0.25, 0.6235], ["La", "4f", 0.4017, 0.5062, 0.7833], ["Ir", "2e", 0.6859, 0.25, 0.9322], ["Sb", "2e", 0.2932, 0.25, 0.449]], "relaxed_in": "r²SCAN", "starting_structure": "a calculated one from the Alexandria database"}, "values": {"mean_charges_e": {"La": 1.04, "Ir": -2.34, "Sb": -1.81}, "charges_of_unlike_sites_e": {"La1": 0.98, "La2": 1.21, "La3": 0.98}, "mean_basin_volumes_Å3": {"La": 29.1, "Ir": 35.0, "Sb": 45.5}}, "ground_state": {"method": "r²SCAN", "program": "our DFT code", "energy_above_hull_meV_per_atom": 90, "magnetic_order": "antiferromagnetic"}, "notes_on_the_results": {"notes": ["The remaining notes are on the crystal's structure and ground state.", "DFT often gives a metal weak moments that the real one lacks, so this one's may not be real."]}, "run_times": {"this_property": ["Our DFT code, r²SCAN single point with Bader charges (12 atoms, 252 k-points, spin-polarised): 2.4 min on 16 vCPUs (Intel Xeon)."]}}